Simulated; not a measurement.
{"material": "R-3m PtCoO₂(0001) on P6₃/mmc Zr(0001)", "family": "joints between two conductors", "design": {"substrate": "Zr", "film": "PtCoO2", "fit": 1}, "method": "One abrupt interface between two stoichiometric slabs in vacuum, at 0 K, with the film strained to the substrate. Indices are on the axes of each space group's standard setting. Each crystal was relaxed beforehand in r²SCAN+rVV10 in VASP. The learned potential PET-MAD ranked its faces and endings, and with D3 chose the arrangement, and but for magnetic metals and some other magnets set the film's thinning and inner displacements and each slab's far face, which DFT holds as they are. r²SCAN+rVV10 in our DFT code (PAW, 480 eV, dipole correction) relaxed up to 6 Å on each side of the interface, and the same atoms of each slab alone, for up to three pairs of endings. The values are those of the pair with the highest work of separation less the cost of its two cuts, which is the potential's less what the bare slabs gain in DFT.", "check_against_measurements": {"summary": "The works were compared with published values for 30 pairs. The 6 pairs of solid elements, whose values rest on estimated surface energies, were 0.27 J/m² off (root mean square), but the 24 of a metal on a carbide, nitride or boride, mostly measured as liquid drops and then raised by 28% (the median by which the solid metals' calculated surface energies exceed their liquids' measured surface tensions), were 1.3 J/m² too high on average, and their differences hardly beat predicting none (1.15 against 1.26 J/m²). The work functions of 41 faces, nearly all of elements, were 0.31 eV off, and 0.11 eV too low on average. Works between other compounds, and the distance, are unchecked. About a fifth of the library was added after this comparison: most of its magnets, ordered alloys and semimetals, every crystal of over 24 atoms, and those with Pr, Nd or a noble gas.", "properties": {"work of separation": {"bar": "missed, with an error in a change of 1.18 J/m², against a bar of 0.45 and 1.44 for predicting no change", "least_change_taken_as_resolved": "1.45 J/m²"}, "contact potential": {"bar": "missed, with an error in a change of 0.41 eV, against a bar of 0.30 and 0.82 for predicting no change", "least_change_taken_as_resolved": "0.45 eV"}}}, "warnings": ["Nothing tests how far the two crystals would react in time, or whether this interface could be grown. Other faces, endings or oxygen contents can give very different values."], "substrate": {"formula": "Zr", "space_group": "P6_3/mmc", "lattice_lengths_A": [3.236, 3.236, 5.14], "face": "(0001)", "cells_in_the_ending": 1, "outer_planes_before_relaxing": "Zr, Zr at 2.6 Å", "bare_work_function_eV": 4.39}, "film": {"formula": "PtCoO2", "space_group": "R-3m", "lattice_lengths_A": [2.815, 2.815, 17.819], "face": "(0001)", "cells_in_the_ending": 1, "outer_planes_before_relaxing": "Pt, O at 2.0 Å, Co at 3.0 Å", "on_the_relaxed_bare_face": "each element's outermost atom lies at a depth of 0.0 Å for Pt, 2.1 Å for O and 3.0 Å for Co", "note": "The lattice lengths are the unstrained crystal's, and the bare levels the strained film's.", "bare_work_function_eV": 5.31}, "fit": "4 cells of PtCoO₂(0001) on 3 of Zr(0001), with [11-20] along [1-100], in 27.2 Å² and 47 atoms; the film is strained by −0.4% and −0.4% in the plane and +0.4% along its normal", "values": {"work_of_separation_J_per_m2": 7.15, "shortest_distance_across_A": 2.5, "contact_potential_eV": 0.93}, "standard_errors": {}, "definitions": {"work_of_separation_J_per_m2": "The energy to part the interface into two relaxed slabs, with the film still strained.", "shortest_distance_across_A": "The shortest distance between an atom of the substrate and one of the film.", "contact_potential_eV": "The film's work function less the substrate's, on the bare faces that join."}, "search": ["the learned potential PET-MAD, with D3's dispersion, relaxed 32 placings of 2 pairs of endings, and has a work of separation of 6.74 J/m² for this one", "Zr ends, before relaxing and in one cell of its face, in Zr, Zr at 2.6 Å", "PtCoO₂ ends, before relaxing and in one cell of its face, in Pt, O at 2.0 Å, Co at 3.0 Å"], "other_endings": ["in the same DFT with PtCoO₂ ending in O, Co at 1.0 Å, O at 1.9 Å, which ranks 1.46 J/m² behind: contact potential +3.52 eV and work of separation 5.75 J/m², with a bare work function of 7.90 eV for PtCoO₂ and O–Zr nearest across (its joined cell's furthest atom, of Zr, moved 0.25 Å)"], "bonding": "shortest distance across 2.50 Å (Pt–Zr, the film's atom first); contacts within 1.17 times their covalent radii and 0.7 Å of both atoms' shortest: Pt–Zr 36.7 per nm² at 2.50–3.20 Å", "structure": {"cell_A": [[0.0, 5.605, 0.0], [-4.854, -2.803, 0.0], [0.0, 0.0, 35.84]], "symbols": "Zr Zr Zr Zr Zr Zr Zr Zr Zr Zr Zr Zr Zr Zr Zr O Co O Pt O Co O Pt O Co O Pt O Co O Pt O Co O Pt O Co O Pt O Co O Pt O Co O Pt", "substrate_atoms": 15, "positions_from_the_learned_potential_A": [[-1.63, 0.93, 6.74], [-3.24, 1.87, 9.17], [-1.62, 0.93, 11.77], [-3.22, 1.87, 14.3], [-1.68, 0.97, 16.91], [-3.25, -1.87, 6.74], [-4.85, -0.94, 9.17], [-3.24, -1.87, 11.77], [-4.84, -0.94, 14.34], [-3.22, 3.72, 16.93], [-0.01, 3.74, 6.74], [-1.62, 4.67, 9.17], [-0.0, 3.74, 11.77], [-1.61, 4.67, 14.34], [-4.75, 0.97, 16.91], [-2.39, 0.75, 29.1], [-3.2, 2.15, 28.22], [-4.01, -2.05, 27.22], [-4.01, -2.06, 25.25], [-4.01, -2.06, 23.26], [-2.39, 0.74, 22.29], [-3.2, 2.14, 21.32], [-3.2, 2.09, 19.08], [-2.39, 3.55, 29.1], [-3.2, -0.66, 28.22], [-4.01, 0.75, 27.22], [-4.01, 0.74, 25.25], [-4.0, 0.74, 23.26], [-2.39, 3.55, 22.29], [-3.2, -0.66, 21.33], [-3.2, -0.53, 19.09], [-4.82, -0.66, 29.1], [-0.77, 3.55, 28.22], [-1.58, -0.65, 27.22], [-1.58, -0.66, 25.25], [-1.58, -0.66, 23.26], [-4.82, -0.66, 22.29], [-0.77, 3.55, 21.35], [-0.93, 3.5, 19.13], [-4.82, 2.15, 29.1], [-0.77, 0.75, 28.22], [-1.58, 2.15, 27.22], [-1.58, 2.14, 25.25], [-1.58, 2.15, 23.26], [-4.82, 2.14, 22.29], [-0.77, 0.74, 21.35], [-0.61, 0.7, 19.13]], "relaxed_positions_A": [[-1.63, 0.93, 6.74], [-3.24, 1.87, 9.17], [-1.62, 0.93, 11.77], [-3.23, 1.94, 14.3], [-1.65, 1.06, 16.91], [-3.25, -1.87, 6.74], [-4.85, -0.94, 9.17], [-3.24, -1.87, 11.77], [-4.84, -0.86, 14.39], [-3.23, 3.78, 16.93], [-0.01, 3.74, 6.74], [-1.62, 4.67, 9.17], [0.0, 3.74, 11.77], [-1.62, 4.74, 14.4], [-4.79, 1.05, 16.92], [-2.4, 0.65, 29.12], [-3.21, 2.05, 28.24], [-4.02, -2.15, 27.24], [-4.02, -2.16, 25.27], [-4.02, -2.17, 23.27], [-2.4, 0.64, 22.29], [-3.21, 2.03, 21.32], [-3.21, 2.0, 19.11], [-2.4, 3.45, 29.12], [-3.21, -0.75, 28.24], [-4.02, 0.65, 27.24], [-4.02, 0.64, 25.27], [-4.02, 0.64, 23.27], [-2.4, 3.44, 22.29], [-3.21, -0.77, 21.34], [-3.23, -0.61, 19.14], [-4.83, -0.75, 29.12], [-0.78, 3.45, 28.24], [-1.59, -0.75, 27.24], [-1.59, -0.76, 25.27], [-1.59, -0.77, 23.27], [-4.83, -0.77, 22.3], [-0.78, 3.44, 21.34], [-0.96, 3.34, 19.14], [-4.83, 2.05, 29.12], [-0.78, 0.65, 28.24], [-1.59, 2.05, 27.24], [-1.59, 2.05, 25.27], [-1.6, 2.04, 23.27], [-4.83, 2.03, 22.29], [-0.78, 0.63, 21.34], [-0.62, 0.53, 19.14]], "largest_force_eV_per_A": 0.029}, "run_times": ["structure search with the learned potential PET-MAD and D3 (47 atoms): 105 s on 16 vCPUs (AMD EPYC).", "r²SCAN+rVV10 relaxation of a slab in our DFT code, 5 runs (15 to 47 atoms): 18 to 209 s each on 16 vCPUs (AMD EPYC, Intel Xeon).", "r²SCAN+rVV10 single point of a slab in our DFT code, 5 runs (15 to 47 atoms): 17 to 167 s each on 16 vCPUs (AMD EPYC)."]}